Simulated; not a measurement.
{"formula": "C10H18F6N4Si", "space_group": "P2_1/c", "property": "band gap", "method": {"name": "HSE06, without phonons or spin–orbit coupling, but for the values that name the coupling", "program": "dft", "known_error": "In our tests on crystals of molecules or rare-gas atoms, HSE06's gap was 2 to 4.6 eV narrower than our G₀W₀'s and 3.8 narrower than one measured band gap, though 0.3 above one edge of absorption."}, "notes": ["Coordinates of k are in the reciprocal axes of the conventional cell."], "structure": {"cell": {"a": 8.195, "b": 9.543, "c": 11.626, "beta": 134}, "sites": [["N", "4e", 0.0089, 0.0194, 0.3629], ["N", "4e", 0.3139, 0.6041, 0.0305], ["H", "4e", -0.0053, 0.7075, 0.8525], ["H", "4e", 0.1562, 0.2236, 0.4541], ["H", "4e", 0.2627, 0.5335, 0.3836], ["H", "4e", 0.2471, 0.6674, 0.2681], ["H", "4e", 0.3388, 0.4968, 0.2749], ["H", "4e", 0.3604, 0.6829, 0.579], ["H", "4e", 0.4192, 0.2062, 0.2589], ["H", "4e", 0.4399, 0.2359, 0.4189], ["H", "4e", 0.4477, 0.5637, 0.8292], ["Si", "2a", 0, 0, 0], ["C", "4e", 0.0902, 0.6108, 0.9048], ["C", "4e", 0.1852, 0.112, 0.4642], ["C", "4e", 0.2267, 0.5563, 0.2761], ["C", "4e", 0.378, 0.0343, 0.5698], ["C", "4e", 0.4635, 0.725, 0.1132], ["F", "4e", 0.0684, 0.0945, 0.1518], ["F", "4e", 0.13, 0.6422, 0.6221], ["F", "4e", 0.2484, 0.0488, 0.0581]], "relaxed_in": "r²SCAN+rVV10", "starting_structure": "a measured one from the Crystallography Open Database"}, "values": {"band_gap_eV": 5.81, "gap_type": "indirect", "valence_top_at": "zone-boundary point k = (0.5, 0, 0)", "conduction_bottom_at": "Γ", "least_direct_gap_eV": 5.86, "least_direct_gap_at": "zone-boundary point k = (0.5, 0, 0)", "band_gap_with_spin_orbit_eV": 5.81}, "ground_state": {"method": "r²SCAN+rVV10", "program": "dft", "energy_above_hull_meV_per_atom": 163, "band_gap_eV": 4.87, "magnetic_order": "none"}, "notes_on_the_results": {"notes": ["Spin–orbit coupling doesn't change the gap in r²SCAN on this structure, and so is taken not to change HSE06's.", "The remaining notes are on the crystal's structure and ground state.", "Its volume ends 7% smaller than in the measured structure from which it began. The calculation leaves out thermal and zero-point expansion."]}, "run_times": {"this_property": ["HSE06 single point with band energies (78 atoms, 8 k-points, bands at 4 k-points): 44 s on 32 vCPUs (Intel Xeon).", "r²SCAN single point, 2 runs (78 atoms): 7 s (16 k-points) and 18 s (72 k-points) on 16 vCPUs (AMD EPYC).", "r²SCAN single point with band energies, 3 runs (78 atoms, 16 k-points): from 15 s (bands at 35 k-points) to 24 s (bands at 69 k-points) on 16 vCPUs, summing to 61 s.", "r²SCAN+SOC single point with band energies (78 atoms, 16 k-points, with a search for the band edges over many further k-points): 38 s on 16 vCPUs (AMD EPYC).", "Together these used 57 vCPU-minutes.", "Of these, the runs added for a study of the band edges with spin–orbit coupling (methods run: r²SCAN, r²SCAN+SOC) used 33 vCPU-minutes.", "A calculation may also rest on runs that weren't added for it."]}}